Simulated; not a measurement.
{"material": "amorphous Si₈₆Mg₁₄ oxynitride with 25% N", "nominal_atomic_percent": {"Mg": 5.28, "N": 15.58, "O": 46.73, "Si": 32.41}, "how_its_cells_were_made": "The learned potential PET-MAD-S 1.6 cooled 6 melts of about 102 atoms (starting temperature 3700 to 4200 K) at 82 to 92 K/ps, with its pressure corrected to DFT's, to 45% of their starting temperature, and then to 300 K in a few ps. VASP, in r²SCAN+rVV10 without spin, then relaxed each glass's atoms and volume at 0 K. Springs kept the hot anions from pairing. So fast a quench leaves more disorder than a real glass has, and the composition may really crystallise or unmix.", "cell": "Number 6 of 6. One cell's values scatter about the glass's.", "atoms_in_the_cell": {"Mg": 5, "N": 16, "O": 47, "Si": 33}, "structure": {"method": "A learned potential's quench, last relaxed in r²SCAN+rVV10 by our DFT code.", "cubic_cell_side_angstrom": 10.773, "positions_angstrom": {"Mg": [[6.09, 6.55, 10.33], [7.16, 3.58, 8.9], [3.16, 9.21, 1.88], [10.43, 2.04, 4.21], [10.59, 6.1, 0.52]], "N": [[7.98, 5.99, 3.94], [6.77, 3.36, 0.11], [8.74, 10.28, 6.21], [7.42, 10.07, 3.55], [8.77, 9.98, 9.16], [5.01, 1.76, 1.66], [3.15, 8.92, 5.84], [3.15, 8.66, 10.49], [1.45, 10.46, 2.2], [3.71, 7.08, 1.96], [3.73, 0.24, 3.74], [1.56, 2.24, 3.62], [0.14, 5.68, 4.58], [8.22, 1.87, 7.74], [9.54, 6.81, 9.69], [2.61, 5.14, 3.49]], "O": [[2.43, 3.43, 8.57], [5.27, 9.82, 1.84], [9.31, 1.53, 10.46], [4.78, 4.19, 7.61], [9.21, 7.98, 7.52], [0.09, 5.57, 7.25], [6.37, 5.95, 6.2], [6.86, 7.82, 2.14], [6.08, 1.6, 4.06], [5.36, 5.63, 3.75], [6.57, 5.54, 8.76], [5.14, 10.73, 5.97], [5.16, 8.71, 4.12], [6.52, 10.76, 8.07], [4.58, 4.4, 1.64], [10.01, 3.4, 5.98], [0.11, 2.53, 8.24], [2.14, 7.65, 8.14], [9.49, 3.88, 0.89], [0.34, 4.76, 9.65], [0.46, 8.9, 6.34], [9.39, 8.0, 4.84], [9.59, 6.87, 2.37], [1.47, 7.95, 4.0], [1.61, 6.85, 10.75], [10.23, 1.61, 2.07], [4.17, 9.76, 8.23], [2.46, 6.43, 5.87], [7.22, 0.29, 0.54], [9.63, 10.04, 1.03], [7.56, 5.6, 1.17], [0.36, 8.92, 9.48], [5.83, 8.41, 10.01], [4.5, 6.93, 7.48], [9.98, 10.62, 3.75], [8.53, 1.66, 4.56], [4.37, 3.02, 10.07], [4.75, 0.08, 10.37], [4.01, 2.99, 4.08], [1.77, 3.9, 5.68], [7.72, 3.31, 2.68], [8.95, 4.31, 8.28], [4.2, 6.01, 10.22], [4.36, 1.66, 7.83], [0.93, 2.61, 0.01], [1.44, 10.68, 4.88], [6.96, 3.81, 5.09]], "Si": [[10.23, 2.41, 0.67], [1.03, 3.31, 9.31], [9.48, 2.89, 7.52], [5.65, 0.34, 0.9], [1.58, 9.12, 5.22], [5.17, 3.21, 0.69], [5.02, 0.2, 7.56], [4.3, 9.83, 4.94], [5.52, 5.68, 7.56], [2.04, 0.62, 3.51], [4.1, 5.6, 2.68], [1.78, 6.36, 4.39], [8.68, 0.03, 10.67], [4.58, 9.33, 9.76], [9.6, 8.42, 9.05], [7.89, 6.64, 2.38], [7.84, 3.95, 1.2], [9.62, 8.81, 6.22], [9.58, 6.6, 4.09], [4.0, 3.08, 8.51], [8.11, 0.18, 7.75], [3.14, 7.53, 6.88], [0.35, 4.65, 5.95], [8.49, 10.72, 4.52], [6.27, 9.12, 2.98], [10.01, 5.55, 8.66], [3.32, 6.96, 0.34], [1.75, 8.13, 9.62], [10.57, 10.7, 2.19], [7.3, 2.61, 4.08], [4.65, 1.67, 3.35], [2.46, 3.53, 4.19], [6.6, 5.36, 4.74]]}}, "density": {"method": "The volume that VASP's r²SCAN+rVV10 gave after the learned potential's quench.", "known_error": "It was 4% from the measured density (root mean square) in 45 oxide glasses and dense films.", "g_per_cm3": 2.69}, "thermal_conductivity": {"method": "Calculated by the harmonic theory of Allen and Feldman, in r²SCAN+rVV10 without spin, by our plane-wave PAW DFT code. That relaxed the cell's atoms again at its volume, to 0.003 eV/Å, and found its force constants by perturbation theory, at 500 eV and Γ. They were interpolated to 4×4×4 wavevectors, with the long-ranged forces of the Born charges. A mode's diffusivity sums its couplings to the others by the heat flux, and we gave that sum's delta function a Gaussian's standard deviation of 1.5 meV, which is four spacings of the lower half of the modes. The modes have Bose–Einstein statistics, and the structure is frozen at every temperature. Anharmonicity, the long free paths of sound waves, any electrons' heat and a film's interfaces are left out.", "known_error": "It usually reads low, and it failed its check on films. For about 55 bulk oxide glasses at room temperature, it gave a median 0.8 of the measured value, and 0.65 to 1.1 for eight in ten. About a quarter of those were measured as diffusivities, which we multiplied by our own heat capacities. For 19 oxide and nitride films the median was 0.8 too, but that range was 0.5 to 1.6, and it predicted the changes between one laboratory's films no better than assuming none. In–Zn and In–Ga–Zn oxides read 0.45 to 0.75, and no oxide of Hf or Zr could be checked. Other temperatures are nearly unchecked, and the cold values can be much lower still, as Si₃N₄'s was at 100 K.", "at_300_k_w_per_m_k": 1.08, "along_x_y_and_z_at_300_k_w_per_m_k": [1.1, 1.09, 1.04], "by_temperature_w_per_m_k": {"100 K": 0.473, "150 K": 0.701, "200 K": 0.866, "250 K": 0.987, "300 K": 1.08, "400 K": 1.2, "500 K": 1.28, "600 K": 1.33}}, "dielectric_response": {"method": "Perturbation theory in r²SCAN+rVV10 by our DFT code, on a shifted 2×2×2 mesh, with the ions' part from the harmonic modes at Γ. One soft mode can dominate that part in a cell.", "known_error": "These weren't themselves checked against measurements. In 356 oxide cells both constants were a median 2% above those of a method in VASP, whose static constant erred by about 25% against measured oxides. That one was 1.6 to 1.8 times too high for five of nine films with much La or Zr, and only 0.4 to 0.6 of the four highest measured constants, those of Nb₂O₅, SrTa₂O₆, LaLuO₃ and a bismuth borate.", "electronic_dielectric_constant": 2.78, "static_dielectric_constant": 6.16, "mean_born_charges_e": {"Mg": 2.12, "N": -2.09, "O": -1.78, "Si": 3.22}}, "run_times": ["r²SCAN+rVV10 relaxation, perturbation theory with a field and Allen–Feldman sums in our DFT code (101 atoms): 366 s on 16 vCPUs (AMD EPYC)."]}